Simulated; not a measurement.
{"formula": "Y2PtAu", "space_group": "Pmc2_1", "property": "Mössbauer parameters", "of": {"nucleus": "197Au"}, "method": {"name": "r²SCAN", "program": "dft", "known_error": "Those of linear gold(I) were 11 to 38% too small, and those of square-planar gold(III) up to 1.9 mm/s off, most of all where the measured one is near zero."}, "notes": ["Spin–orbit coupling is left out, which can move the gradients at and beside Pt and Au. In our tests it moved some heavy elements' by next to nothing, and Bi's in Bi₂Se₃ by over half.", "Where the asymmetry is near 1, the signs and Vzz's axis say little.", "The line was fitted to shifts from −1.47 to +2.45 mm/s, so one outside that range may be further off."], "structure": {"cell": {"a": 4.591, "b": 5.603, "c": 7.129}, "sites": [["Y", "2a", 0, 0.1163, 0], ["Y", "2b", 0.5, 0.4003, 0.3687], ["Pt", "2a", 0, 0.4005, 0.6419], ["Au", "2b", 0.5, 0.0937, 0.723]], "relaxed_in": "r²SCAN", "starting_structure": "a guess, made by putting other elements into another crystal's structure, and relaxing or resizing it with learned potentials"}, "values": {"sites": {"Au": {"isomer_shift_mm_per_s": null, "quadrupole_splitting_mm_per_s": -2.24, "Vzz_1e21_V_per_m2": -18.7, "asymmetry": 0.92, "Vzz_axis": "along a"}}}, "ground_state": {"method": "r²SCAN", "program": "dft", "energy_above_hull_meV_per_atom": 0, "magnetic_order": "none"}, "notes_on_the_results": {"notes": ["The parameters are for atoms at rest. Velocities are for the γ ray of 77.3 keV. The splitting has the sign of eQVzz, for the ground level's tabulated quadrupole moment Q of +547 mb (Stone, IAEA, INDC(NDS)-0833, 2021).", "At Au the isomer shift comes out as +6.87 mm/s.", "By Löwdin's projections in the DFT code, Au's d orbitals hold 9.58 electrons, and dxy + dx²−y² − (dxz + dyz)/2 − dz² is +0.01, with z along the axis of Vzz. These counts move charge from anions to cations, so they compare only between sites with like neighbours, and to about 0.03 electron. A positive imbalance makes Vzz more positive, but uneven p orbitals, which aren't counted, often outweigh it.", "The isomer shift is against a source in Pt, from the density at the nucleus by a straight line that is fitted to the measured shifts of 12 sites. It misses those by nearly a fifth of their range, so the shift isn't given as a value."]}, "run_times": {"this_property": ["r²SCAN single point with electric field gradients (8 atoms, 2,268 k-points): 3.9 min on 4 vCPUs (Intel Xeon).", "r²SCAN single point with electric field gradients on a coarser k-mesh as a check (8 atoms, 1,078 k-points): 70 s on 4 vCPUs (Intel Xeon).", "r²SCAN single point (8 atoms, 480 k-points): 45 s on 4 vCPUs (AMD EPYC).", "Together these used 23 vCPU-minutes."]}}